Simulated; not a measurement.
{"formula": "Na3Nd(BO3)2", "space_group": "P2_1/c", "property": "refractive index and optical absorption", "method": {"name": "r²SCAN by independent particles, moved to HSE06's gap, without excitons, local fields, phonons or spin–orbit coupling", "program": "our DFT code"}, "notes": ["The 4f electrons of Nd are held in the core, so every transition from or to them is missing, and the real crystal can absorb light below these onsets.", "The remaining notes are on the crystal's structure and ground state.", "Nd is calculated as trivalent, with its 4f electrons held in the core, so their moment and levels are left out. Its PAW file is pslibrary's, regenerated with an added f projector that was set by agreement with VASP.", "The gap in r²SCAN is usually too narrow, but the 4f levels that are left out, above all Pr's and Tb's, can really lie inside a wide gap, and make the real one narrower still."], "values": {"refractive_index_at_long_wavelengths": 1.64, "electronic_permittivity": 2.69, "refractive_index_at_589_nm": 1.66, "refractive_index_at_589_nm_by_polarisation": {"at 61° from c": 1.64, "along b": 1.66, "at 28° from a": 1.67}, "birefringence_at_long_wavelengths": 0.021, "birefringence_at_589_nm": 0.023, "abbe_number": 55, "onset_of_direct_absorption_at_1_per_μm_eV": 6.36, "onset_above_band_gap_eV": 0.72, "onset_of_direct_absorption_at_10_per_μm_eV": 7.23, "direct_absorption_at_589_nm_per_μm": 0, "efficiency_of_an_ideal_solar_cell_0.5_μm_thick_by_direct_absorption_percent": 0.0}, "structure": {"cell": {"a": 6.624, "b": 8.756, "c": 12.047, "beta": 122.68}, "sites": [["Na", "4e", 0.0799, 0.1843, 0.1051], ["Na", "4e", 0.0811, 0.06, 0.3894], ["Na", "4e", 0.3236, 0.7323, 0.8427], ["Nd", "4e", 0.4868, 0.6157, 0.6442], ["B", "4e", 0.0826, 0.1012, 0.8618], ["B", "4e", 0.3651, 0.5672, 0.1237], ["O", "4e", 0.1129, 0.6028, 0.6286], ["O", "4e", 0.1229, 0.2169, 0.7982], ["O", "4e", 0.2468, 0.5197, 0.4118], ["O", "4e", 0.2895, 0.081, 0.6158], ["O", "4e", 0.3123, 0.6513, 0.015], ["O", "4e", 0.4913, 0.6358, 0.2477]], "relaxed_in": "r²SCAN", "starting_structure": "a measured one from the Crystallography Open Database"}, "ground_state": {"method": "r²SCAN", "program": "our DFT code", "energy_above_hull_meV_per_atom": 0, "magnetic_order_without_4f_moments": "none"}, "notes_on_the_results": {"notes": ["Every transition is moved up by 1.09 eV, which makes the least direct gap 5.64 eV, as in HSE06. That is also its band gap.", "The transition across r²SCAN's least direct gap, at Γ, is weak: its Kane energy 2|p|²/m is 0.03 eV, as a mean over polarisations. The first transition at that point whose mean Kane energy is 1 eV or more lies 1.10 eV higher.", "Direct absorption that is under 1 per μm, but can still matter in a thick piece, begins at the least direct gap of 5.64 eV.", "Some polarisation reaches 1 per μm at 6.22 eV, and at 6.58 eV all of them do, a spread of 0.36 eV. The first polarisation lies along b and the last at 58° from c, 90° apart.", "Up to 13 eV, the mean ε₂, smoothed by 0.1 eV, has peaks of 3.2 at 9.0 eV and 3.8 at 10.4 eV.", "The onsets share the error of HSE06's gap. In our tests on crystals other than halides to which it gave 4 to 6 eV, HSE06 missed 14 measured band gaps by 0.4 eV on average, nearly always too narrow, and 28 edges of absorption by as much, either way."], "on_the_method": {"known_error": "We have no test with 4f electrons held in the core, and in our tests on 54 other crystals with direct gaps over 1.2 eV, it missed the refractive index measured below the gap by 3% on average."}}, "run_times": {"this_property": ["Our DFT code, HSE06 single point with band energies (48 atoms, 12 k-points, bands at 6 k-points): 7.4 min on 16 vCPUs (AMD EPYC).", "Our DFT code, r²SCAN single point with independent-particle optics, 2 runs (48 atoms, 36 k-points): 34 s (1 k-point for the optics, 105 empty bands) and 11 min (152 empty bands, k·p interpolation between the k-points) on 16 vCPUs (AMD EPYC).", "Together these used 5.0 vCPU-hours."]}}